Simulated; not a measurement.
{"formula": "Ti6Nb5Pt", "space_group": "Immm", "property": "Bader charges", "method": {"name": "r²SCAN, with Bader's analysis of the density", "program": "our DFT code", "known_error": "In our tests on over 100 crystals, our DFT code's and VASP's mean charges of an element differed by 0.01 e in the median, and by about 0.3 e at most, in perchlorates, where our DFT code's match a calculation with all the electrons."}, "notes": ["Sites are numbered by element in the order of the structure's list, and are given only where an element's atoms differ by 0.05 e or more.", "A Bader charge is not an oxidation state: in a salt it's usually smaller, and in an alloy it also counts how the atoms share the space.", "Our own script averages the atoms' charges, and gives any maximum of the density on a bond between two like atoms of a non-metal or metalloid to those atoms.", "Electrons between the atoms, as in an electride, count as an atom's unless the density has a maximum there.", "The values leave out spin–orbit coupling."], "structure": {"cell": {"a": 4.565, "b": 6.595, "c": 13.499}, "sites": [["Ti", "4g", 0, 0.2662, 0], ["Ti", "8l", 0, 0.2421, 0.3362], ["Nb", "2b", 0, 0.5, 0.5], ["Nb", "4i", 0, 0, 0.1586], ["Nb", "4j", 0.5, 0, 0.3252], ["Pt", "2c", 0.5, 0.5, 0]], "relaxed_in": "r²SCAN", "starting_structure": "a calculated one from the Alexandria database"}, "values": {"mean_charges_e": {"Ti": 0.93, "Nb": -0.64, "Pt": -2.38}, "charges_of_unlike_sites_e": {"Ti1": 0.99, "Ti2": 0.9, "Nb1": -0.53, "Nb2": -0.68, "Nb3": -0.66}, "mean_basin_volumes_Å3": {"Ti": 11.7, "Nb": 21.4, "Pt": 26.0}}, "ground_state": {"method": "r²SCAN", "program": "our DFT code", "energy_above_hull_meV_per_atom": 90, "magnetic_order": "none"}, "run_times": {"this_property": ["Our DFT code, r²SCAN single point with Bader charges (12 atoms, 432 k-points): 89 s on 4 vCPUs (Intel Xeon)."]}}